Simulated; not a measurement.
{"formula": "CaLa2YTe4", "space_group": "P2/m", "property": "orbital make-up of the electronic states", "method": {"name": "r²SCAN+rVV10, with Löwdin's projections of the states", "program": "our DFT code", "known_error": "In our tests on 61 crystals, our DFT code and VASP agreed within 0.05 eV on a centre and 1 point on a share nine times in ten, but another choice of orbitals often changes a share by 10 to 60% of itself, and typically moves a centre by 0.1 eV, or by 0.3 for an early metal's d and 0.7 for a metal's p."}, "notes": ["Our DFT code projects the states on free atoms' orbitals, made orthogonal by Löwdin's method, and our own script averages over energy, so counts and shares are approximate.", "A shell's centre is the mean energy of the middle 80% of its filled states, over all its element's atoms, and its marks are the means around their 10% and 90% points. Its count includes its share of the bonds, so a formally empty shell has one too.", "Energies are from the Fermi level, and states are counted down to −12 eV, or −17 for La 5d, Y 4d, Te 5s and Te 5p. A shell may have gaps between its marks, so its centre is a mean and needn't be a level. Weight in a distant band can pull a mark far out, and the centre too.", "Densities of states are of both spins, and are converged to about 5%, except beside narrow peaks and in dips. Those at the Fermi level are averaged over about 0.1 eV, so beside a steep edge they take in its tail.", "The rest of the states lies in shells that aren't named, such as most elements' outer s, or in no orbital, as between the atoms. Most metals' empty p shells aren't projected on, so their neighbours' counts and shares take in part of that weight.", "The empty d shell of Ca is projected on for the shares, and not for the counts.", "The d shells of Ca, La and Y are wide enough to take in part of the neighbours' states, so their weight in the filled states and at the Fermi level can be too high.", "The f shell of La is empty in the free atom, so its count is mixed in from other states, and its weight in the filled states and at the Fermi level depends much on the projection.", "These states are calculated without spin–orbit coupling, which would split Te 5p."], "values": {"filled_shells": {"La 5d": {"electrons_per_atom": 2.3, "centre_eV": null, "lower_mark_eV": null, "upper_mark_eV": -0.2}, "La 4f": {"electrons_per_atom": 0.2, "centre_eV": -2.14, "lower_mark_eV": -4.3, "upper_mark_eV": -0.1}, "Y 4d": {"electrons_per_atom": 2.2, "centre_eV": null, "lower_mark_eV": null, "upper_mark_eV": -0.3}, "Te 5s": {"electrons_per_atom": 1.6, "centre_eV": -12.45, "lower_mark_eV": -12.8, "upper_mark_eV": -12.2}, "Te 5p": {"electrons_per_atom": 4.6, "centre_eV": -4.14, "lower_mark_eV": -5.3, "upper_mark_eV": -3.3}}, "states_at_the_fermi_level_per_eV_per_atom": 0.53, "mean_states_per_eV_per_atom_in_ranges_from_the_fermi_level": {"−1.5 to 0 eV": 0.25, "−0.3 to 0 eV": 0.43, "0 to 0.3 eV": 0.62, "0 to 1.5 eV": 2.32}, "shares_at_the_fermi_level_percent": {"La 5d": 51, "Y 4d": 19, "La 4f": 10, "Te 5p": 7, "Ca 3d": 6, "the rest": 6}, "states_at_the_fermi_level_per_eV_per_atom_of_its_element": {"Ca 3d": 0.25, "La 5d": 1.08, "La 4f": 0.2, "Y 4d": 0.82, "Te 5s": 0.004, "Te 5p": 0.071}}, "structure": {"cell": {"a": 7.74, "b": 4.45, "c": 7.825, "beta": 108.9}, "sites": [["Ca", "1a", 0, 0, 0], ["La", "1f", 0, 0.5, 0.5], ["La", "1g", 0.5, 0, 0.5], ["Y", "1e", 0.5, 0.5, 0], ["Te", "2m", 0.2566, 0, 0.766], ["Te", "2n", 0.2468, 0.5, 0.2351]], "relaxed_in": "r²SCAN+rVV10", "starting_structure": "a calculated one from the Alexandria database"}, "ground_state": {"method": "r²SCAN+rVV10", "program": "our DFT code", "energy_above_hull_meV_per_atom": 27, "magnetic_order": "none"}, "notes_on_the_results": {"notes": ["Part of La 5d lies far down, among the s bands, which pull its lower mark down to −8.7 eV, and can pull its centre too, which comes out at −3.07 eV, so neither is given as a value.", "Part of Y 4d lies far down, among the s bands, which pull its lower mark down to −8.9 eV, and can pull its centre too, which comes out at −3.29 eV, so neither is given as a value.", "Within 1.5 eV of the Fermi level the density of states, per eV and atom and averaged over about 0.1 eV, is highest (7.02) at +1.35 eV. Unaveraged, it is under 0.002, as in a gap or a very light band, from about −2.54 to −1.49 eV."]}, "run_times": {"this_property": ["Our DFT code, r²SCAN+rVV10 single point with density of states, 2 runs (8 atoms, 200 k-points, 1,215-point k-mesh for the density of states): 49 to 50 s each on 16 vCPUs (AMD EPYC).", "Of these, the runs added for the analysis of the shells (methods run: r²SCAN+rVV10) used 13 vCPU-minutes.", "Of these, the runs added for the analysis of the Fermi level (methods run: r²SCAN+rVV10) used 13 vCPU-minutes.", "A calculation may also rest on runs that weren't added for it."]}}